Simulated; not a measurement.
{"formula": "Rb2PdSe2", "space_group": "Immm", "property": "large polarons", "method": {"name": "r²SCAN+rVV10, by Fröhlich's model and Feynman's solution of it, from the band masses, the Born charges and the vibrations at Γ, with the response to a field in r²SCAN", "program": "dft", "known_error": "In our tests on six simple semiconductors and halides, the electrons' coupling lay within 20% of the value that follows from measurements in five (listed by Devreese, arXiv:cond-mat/0004497) and was half of it in CuCl (whose measured phonon we took from memory), and holes, edges of d or f bands and compounds of Pb, Bi or Po weren't tested."}, "notes": ["Spin–orbit coupling is left out. Where an edge is made of the levels of Se, other than s levels, it can change that carrier's mass severalfold, and the other values change with the mass.", "Masses are in electron masses, at the polar phonons' energy from each band edge, and α is the Fröhlich coupling. The model leaves out short-range forces, which can trap a carrier whatever its α.", "Here k is in the reciprocal vectors of the cell that is given.", "The remaining notes are on the crystal's structure and ground state.", "The gap in r²SCAN+rVV10 is typically 20 to 30% too narrow, by our tests."], "caution": "Some of these results are doubtful; see the notes after them.", "structure": {"cell": {"a": 3.786, "b": 7.589, "c": 10.032}, "sites": [["Rb", "4i", 0, 0, 0.3054], ["Pd", "2b", 0, 0.5, 0.5], ["Se", "4g", 0, 0.2147, 0]], "relaxed_in": "r²SCAN+rVV10", "starting_structure": "a calculated one from the Materials Project"}, "values": {"electron_frohlich_coupling": 1.77, "electron_polaron_binding_meV": 28, "electron_polaron_mass_m_e": 0.94, "hole_frohlich_coupling": null, "hole_polaron_binding_meV": null, "hole_polaron_mass_m_e": null, "mean_longitudinal_polar_phonon_meV": 16}, "ground_state": {"method": "r²SCAN+rVV10", "program": "dft", "energy_above_hull_meV_per_atom": 0, "magnetic_order": "none"}, "notes_on_the_results": {"notes": ["ε∞ is 5.71 and ε₀ is 8.55, and 1/ε∞ − 1/ε₀, as a mean over directions, is 0.0628. The longitudinal polar modes that screen most lie between 10 and 30 meV.", "Electrons, at a point near k = (0.26, 0.52, 0.04): the conductivity mass is 0.64, and α uses ⟨√m⟩² = 0.77. Summed over the polar modes, α is 1.77, and with a mean phonon of 16 meV the length √(ħ/2mω) is 17.7 Å. The polaron is bound by 28.4 meV, and its mass is 0.94. With the band's anisotropy, the coupling is taken to add to the polaron's mass as α = 2.01 would in a round band. By direction and band, the masses run from about 0.37 to 3.7 or more, so one mass stands for them only roughly.", "Holes, at Γ: the conductivity mass is 1.7, and α uses ⟨√m⟩² = 2.1. Summed over the polar modes, α is 2.84, and with a mean phonon of 16 meV the length √(ħ/2mω) is 10.8 Å. The polaron is bound by 46.8 meV, and its mass is 3.8. With the band's anisotropy, the coupling is taken to add to the polaron's mass as α = 3.70 would in a round band. By direction and band, the masses run from about 0.88 to 13 or more, so one mass stands for them only roughly. None of these numbers for the holes counts as a value, since in r²SCAN+rVV10 another valley at a point near k = (0.48, 0, 0), or a flat stretch of the band, lies within 0.05 eV of their edge, and the model leaves that out.", "With so narrow a calculated gap, ε∞ and a light band's mass can be far off, and the polarons' values with them.", "The remaining notes are on the crystal's structure and ground state.", "Learned potentials relaxed some other structures of this formula and put them higher, and DFT didn't calculate them, so one may still be lower."]}, "run_times": {"this_property": ["r²SCAN+rVV10 finite-difference Γ-point phonons with their ground state (5 atoms, 135 k-points): 22 s on 16 vCPUs (AMD EPYC).", "r²SCAN DFPT permittivity and Born charges with their ground state (5 atoms, 135 k-points, further k-points of its own for the field's response): 20 s on 16 vCPUs (AMD EPYC).", "r²SCAN+rVV10 single point with band energies (5 atoms, 72 k-points, bands at 393 k-points): 9 s on 16 vCPUs (AMD EPYC).", "r²SCAN+rVV10 single point with band energies, 5 runs (5 atoms, 72 k-points): from 6 s (bands at 1 k-point) to 9 s (bands at 56 k-points) on 4 vCPUs (AMD EPYC), summing to 37 s.", "Together these used 16 vCPU-minutes."]}}